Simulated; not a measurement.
{"series": "Core levels of the products of the adsorption of RuCp2 on the close-packed faces of bare metals", "what_changes": "the metal", "about": "These values are gathered from the members' own records, and the series may have further members that aren't given here. A pair of members is compared in the methods that have both. The methods disagree on it if two put it in opposite orders, each by more than any stated margin, and it's otherwise too close to tell if one is within that margin. Signs are counted likewise. A percentage is null where the mean size is within the margin. Agreement between methods doesn't show that they're right.", "quantities": [{"quantity": "Ru 3d5/2 binding energy from the Fermi level, in eV", "methods_and_checks": ["Plane-wave PAW DFT in VASP 6.6.1, as the difference of total energies with and without a core hole, corrected on a surface for the hole's periodic images. Each functional takes the same structure, which r²SCAN+rVV10 in our DFT code relaxed, mostly from a learned potential's proposal. Each element's binding energies are tied to one measured line, so the functionals' agreement on their size shows little, and it's their changes between members that test them. The runs have a frozen core, and on our test molecules r²SCAN's 2p shifts of Al, Si, P and S were on average 6 to 7% larger than all-electron PySCF's, by up to 0.6 eV, and some metals' were off by as large a share or more. A small shift whose initial- and final-state parts nearly cancel can be off by a larger one. A member with unlike atoms of an element gives the sort that its note names. Unless the quantity names an element, that atom can be of another element from one member to the next, as the one that binds comes first. Outside metals each face has its own zero, its vacuum level, so a change of binding energy between faces includes that of their potentials, and spectra wouldn't show it as it stands. Members can differ in their site and coverage, and their own records have the known errors."], "members": [{"member": "bare Co(0001)", "note": "3d5/2 of Ru in C10H9Ru, bonded to 10 C; its sort is unchecked against measurements", "r²SCAN": 280.52, "RPBE": 280.43, "PBEsol": 280.35}, {"member": "bare Ru(0001)", "note": "3d5/2 of Ru in C10H9Ru, bonded to 8 C, and to 3 Ru of the surface; its own record has a doubt; its sort is unchecked against measurements", "r²SCAN": 280.07, "RPBE": 280.07, "PBEsol": 280.04}, {"member": "bare Rh(111)", "note": "3d5/2 of Ru in C5H5Ru, bonded to 5 C, and to 3 Rh of the surface; its sort is unchecked against measurements", "r²SCAN": 279.69, "RPBE": 279.69, "PBEsol": 279.7}, {"member": "bare Ir(111)", "note": "3d5/2 of Ru in C10H8Ru, bonded to 10 C, and to 2 Ir of the surface; its sort is unchecked against measurements", "r²SCAN": 280.69, "RPBE": 280.68, "PBEsol": 280.64}], "agreement": {"margin": 0.1, "all methods": {"on_each_member's_sign": {"agree": 4, "disagree": 0}, "on_each_pair's_order": {"agree": 6, "disagree": 0}}, "RPBE against r²SCAN": {"on_each_member's_sign": {"agree": 4, "disagree": 0}, "on_each_pair's_order": {"agree": 6, "disagree": 0}, "mean_difference": -0.025, "mean_absolute_difference_as_percent_of_the_mean_size": 0.0, "mean_absolute_difference_in_changes_between_members_as_percent_of_their_mean_size": 8.1}, "PBEsol against r²SCAN": {"on_each_member's_sign": {"agree": 4, "disagree": 0}, "on_each_pair's_order": {"agree": 6, "disagree": 0}, "mean_difference": -0.06, "mean_absolute_difference_as_percent_of_the_mean_size": 0.0, "mean_absolute_difference_in_changes_between_members_as_percent_of_their_mean_size": 16.2}}}, {"quantity": "shift from free RuCp2's Ru bonded to 10 C, in eV", "methods_and_checks": ["Plane-wave PAW DFT in VASP 6.6.1, as the difference of total energies with and without a core hole, corrected on a surface for the hole's periodic images. Each functional takes the same structure, which r²SCAN+rVV10 in our DFT code relaxed, mostly from a learned potential's proposal. Each element's binding energies are tied to one measured line, so the functionals' agreement on their size shows little, and it's their changes between members that test them. The runs have a frozen core, and on our test molecules r²SCAN's 2p shifts of Al, Si, P and S were on average 6 to 7% larger than all-electron PySCF's, by up to 0.6 eV, and some metals' were off by as large a share or more. A small shift whose initial- and final-state parts nearly cancel can be off by a larger one. A member with unlike atoms of an element gives the sort that its note names. Unless the quantity names an element, that atom can be of another element from one member to the next, as the one that binds comes first. Outside metals each face has its own zero, its vacuum level, so a change of binding energy between faces includes that of their potentials, and spectra wouldn't show it as it stands. Members can differ in their site and coverage, and their own records have the known errors."], "members": [{"member": "bare Co(0001)", "note": "3d5/2 of Ru in C10H9Ru, bonded to 10 C; counted from free RuCp2's Ru bonded to 10 C; its sort is unchecked against measurements", "r²SCAN": -0.23, "RPBE": -0.44, "PBEsol": -0.26}, {"member": "bare Ru(0001)", "note": "3d5/2 of Ru in C10H9Ru, bonded to 8 C, and to 3 Ru of the surface; counted from free RuCp2's Ru bonded to 10 C; its own record has a doubt; its sort is unchecked against measurements", "r²SCAN": -0.65, "RPBE": -0.72, "PBEsol": -0.5}, {"member": "bare Rh(111)", "note": "3d5/2 of Ru in C5H5Ru, bonded to 5 C, and to 3 Rh of the surface; counted from free RuCp2's Ru bonded to 10 C; its sort is unchecked against measurements", "r²SCAN": -0.94, "RPBE": -1.0, "PBEsol": -0.73}, {"member": "bare Ir(111)", "note": "3d5/2 of Ru in C10H8Ru, bonded to 10 C, and to 2 Ir of the surface; counted from free RuCp2's Ru bonded to 10 C; its sort is unchecked against measurements", "r²SCAN": 0.48, "RPBE": 0.37, "PBEsol": 0.57}], "agreement": {"margin": 0.1, "all methods": {"on_each_member's_sign": {"agree": 4, "disagree": 0}, "on_each_pair's_order": {"agree": 6, "disagree": 0}}, "RPBE against r²SCAN": {"on_each_member's_sign": {"agree": 4, "disagree": 0}, "on_each_pair's_order": {"agree": 6, "disagree": 0}, "mean_difference": -0.112, "mean_absolute_difference_as_percent_of_the_mean_size": 19.6, "mean_absolute_difference_in_changes_between_members_as_percent_of_their_mean_size": 10.5}, "PBEsol against r²SCAN": {"on_each_member's_sign": {"agree": 4, "disagree": 0}, "on_each_pair's_order": {"agree": 6, "disagree": 0}, "mean_difference": 0.105, "mean_absolute_difference_as_percent_of_the_mean_size": 20.9, "mean_absolute_difference_in_changes_between_members_as_percent_of_their_mean_size": 16.7}}}, {"quantity": "C 1s binding energy from the Fermi level, in eV", "methods_and_checks": ["Plane-wave PAW DFT in VASP 6.6.1, as the difference of total energies with and without a core hole, corrected on a surface for the hole's periodic images. Each functional takes the same structure, which r²SCAN+rVV10 in our DFT code relaxed, mostly from a learned potential's proposal. Each element's binding energies are tied to one measured line, so the functionals' agreement on their size shows little, and it's their changes between members that test them. The runs have a frozen core, and on our test molecules r²SCAN's 2p shifts of Al, Si, P and S were on average 6 to 7% larger than all-electron PySCF's, by up to 0.6 eV, and some metals' were off by as large a share or more. A small shift whose initial- and final-state parts nearly cancel can be off by a larger one. A member with unlike atoms of an element gives the sort that its note names. Unless the quantity names an element, that atom can be of another element from one member to the next, as the one that binds comes first. Outside metals each face has its own zero, its vacuum level, so a change of binding energy between faces includes that of their potentials, and spectra wouldn't show it as it stands. Members can differ in their site and coverage, and their own records have the known errors."], "members": [{"member": "bare Co(0001)", "note": "1s of C in C10H9Ru, bonded to 2 C and Ru, and to 3 Co of the surface; its sort is unchecked against measurements", "r²SCAN": 284.19, "RPBE": 284.33, "PBEsol": 284.48}, {"member": "bare Ru(0001)", "note": "1s of C in C10H9Ru, bonded to H and 2 C, and to 2 Ru of the surface; its own record has a doubt; its sort is unchecked against measurements", "r²SCAN": 284.55, "RPBE": 284.59, "PBEsol": 284.72}, {"member": "bare Rh(111)", "note": "1s of C in C5H5, bonded to H and 2 C, and to Rh of the surface; its sort is unchecked against measurements", "r²SCAN": 284.18, "RPBE": 284.2, "PBEsol": 284.28}, {"member": "bare Ir(111)", "note": "1s of C in C10H8Ru, bonded to 2 C and Ru, and to Ir of the surface; its sort is unchecked against measurements", "r²SCAN": 284.28, "RPBE": 284.33, "PBEsol": 284.49}], "agreement": {"margin": 0.1, "all methods": {"on_each_member's_sign": {"agree": 4, "disagree": 0}, "on_each_pair's_order": {"agree": 3, "disagree": 0, "too_close_to_tell": 3}}, "RPBE against r²SCAN": {"on_each_member's_sign": {"agree": 4, "disagree": 0}, "on_each_pair's_order": {"agree": 3, "disagree": 0, "too_close_to_tell": 3}, "mean_difference": 0.0625, "mean_absolute_difference_as_percent_of_the_mean_size": 0.0, "mean_absolute_difference_in_changes_between_members_as_percent_of_their_mean_size": 30.8}, "PBEsol against r²SCAN": {"on_each_member's_sign": {"agree": 4, "disagree": 0}, "on_each_pair's_order": {"agree": 3, "disagree": 0, "too_close_to_tell": 3}, "mean_difference": 0.193, "mean_absolute_difference_as_percent_of_the_mean_size": 0.1, "mean_absolute_difference_in_changes_between_members_as_percent_of_their_mean_size": 50.8}}}, {"quantity": "shift from free RuCp2's C bonded to H, 2 C and Ru, in eV", "methods_and_checks": ["Plane-wave PAW DFT in VASP 6.6.1, as the difference of total energies with and without a core hole, corrected on a surface for the hole's periodic images. Each functional takes the same structure, which r²SCAN+rVV10 in our DFT code relaxed, mostly from a learned potential's proposal. Each element's binding energies are tied to one measured line, so the functionals' agreement on their size shows little, and it's their changes between members that test them. The runs have a frozen core, and on our test molecules r²SCAN's 2p shifts of Al, Si, P and S were on average 6 to 7% larger than all-electron PySCF's, by up to 0.6 eV, and some metals' were off by as large a share or more. A small shift whose initial- and final-state parts nearly cancel can be off by a larger one. A member with unlike atoms of an element gives the sort that its note names. Unless the quantity names an element, that atom can be of another element from one member to the next, as the one that binds comes first. Outside metals each face has its own zero, its vacuum level, so a change of binding energy between faces includes that of their potentials, and spectra wouldn't show it as it stands. Members can differ in their site and coverage, and their own records have the known errors."], "members": [{"member": "bare Co(0001)", "note": "1s of C in C10H9Ru, bonded to 2 C and Ru, and to 3 Co of the surface; counted from free RuCp2's C bonded to H, 2 C and Ru; its sort is unchecked against measurements", "r²SCAN": -0.88, "RPBE": -0.91, "PBEsol": -0.63}, {"member": "bare Ru(0001)", "note": "1s of C in C10H9Ru, bonded to H and 2 C, and to 2 Ru of the surface; counted from free RuCp2's C bonded to H, 2 C and Ru; its own record has a doubt; its sort is unchecked against measurements", "r²SCAN": -0.49, "RPBE": -0.56, "PBEsol": -0.33}, {"member": "bare Rh(111)", "note": "1s of C in C5H5, bonded to H and 2 C, and to Rh of the surface; counted from free RuCp2's C bonded to H, 2 C and Ru; its sort is unchecked against measurements", "r²SCAN": -0.77, "RPBE": -0.85, "PBEsol": -0.65}, {"member": "bare Ir(111)", "note": "1s of C in C10H8Ru, bonded to 2 C and Ru, and to Ir of the surface; counted from free RuCp2's C bonded to H, 2 C and Ru; its sort is unchecked against measurements", "r²SCAN": -0.24, "RPBE": -0.34, "PBEsol": -0.08}], "agreement": {"margin": 0.1, "all methods": {"on_each_member's_sign": {"agree": 3, "disagree": 0, "too_close_to_tell": 1}, "on_each_pair's_order": {"agree": 5, "disagree": 0, "too_close_to_tell": 1}}, "RPBE against r²SCAN": {"on_each_member's_sign": {"agree": 4, "disagree": 0}, "on_each_pair's_order": {"agree": 5, "disagree": 0, "too_close_to_tell": 1}, "mean_difference": -0.07, "mean_absolute_difference_as_percent_of_the_mean_size": 11.8, "mean_absolute_difference_in_changes_between_members_as_percent_of_their_mean_size": 10.0}, "PBEsol against r²SCAN": {"on_each_member's_sign": {"agree": 3, "disagree": 0, "too_close_to_tell": 1}, "on_each_pair's_order": {"agree": 5, "disagree": 0, "too_close_to_tell": 1}, "mean_difference": 0.172, "mean_absolute_difference_as_percent_of_the_mean_size": 29.0, "mean_absolute_difference_in_changes_between_members_as_percent_of_their_mean_size": 17.7}}}, {"quantity": "shift from the substrate's own line, of a surface atom that the species has changed, in eV", "methods_and_checks": ["Plane-wave PAW DFT in VASP 6.6.1, as the difference of total energies with and without a core hole, corrected on a surface for the hole's periodic images. Each functional takes the same structure, which r²SCAN+rVV10 in our DFT code relaxed, mostly from a learned potential's proposal. Each element's binding energies are tied to one measured line, so the functionals' agreement on their size shows little, and it's their changes between members that test them. The runs have a frozen core, and on our test molecules r²SCAN's 2p shifts of Al, Si, P and S were on average 6 to 7% larger than all-electron PySCF's, by up to 0.6 eV, and some metals' were off by as large a share or more. A small shift whose initial- and final-state parts nearly cancel can be off by a larger one. A member with unlike atoms of an element gives the sort that its note names. Unless the quantity names an element, that atom can be of another element from one member to the next, as the one that binds comes first. Outside metals each face has its own zero, its vacuum level, so a change of binding energy between faces includes that of their potentials, and spectra wouldn't show it as it stands. Members can differ in their site and coverage, and their own records have the known errors."], "members": [{"member": "bare Co(0001)", "note": "2p3/2 of surface Co bonded to 9 Co, and to C of the species; its own record has a doubt; its sort is unchecked against measurements", "r²SCAN": -0.15, "RPBE": -0.21, "PBEsol": -0.21}, {"member": "bare Ru(0001)", "note": "3d5/2 of surface Ru bonded to H and 9 Ru, and to C of the species; its own record has a doubt; its sort is unchecked against measurements", "r²SCAN": -0.2, "RPBE": -0.19, "PBEsol": -0.18}, {"member": "bare Rh(111)", "note": "3d5/2 of surface Rh bonded to 9 Rh, and to C of the species; its sort is unchecked against measurements", "r²SCAN": -0.16, "RPBE": -0.18, "PBEsol": -0.19}, {"member": "bare Ir(111)", "note": "4f7/2 of surface Ir bonded to 9 Ir, and to C of the species; its sort is unchecked against measurements", "r²SCAN": -0.08, "RPBE": -0.09, "PBEsol": -0.1}], "agreement": {"margin": 0.1, "all methods": {"on_each_member's_sign": {"agree": 3, "disagree": 0, "too_close_to_tell": 1}, "on_each_pair's_order": {"agree": 0, "disagree": 0, "too_close_to_tell": 6}}, "RPBE against r²SCAN": {"on_each_member's_sign": {"agree": 3, "disagree": 0, "too_close_to_tell": 1}, "on_each_pair's_order": {"agree": 0, "disagree": 0, "too_close_to_tell": 6}, "mean_difference": -0.02, "mean_absolute_difference_as_percent_of_the_mean_size": 16.9, "mean_absolute_difference_in_changes_between_members_as_percent_of_their_mean_size": null}, "PBEsol against r²SCAN": {"on_each_member's_sign": {"agree": 3, "disagree": 0, "too_close_to_tell": 1}, "on_each_pair's_order": {"agree": 0, "disagree": 0, "too_close_to_tell": 6}, "mean_difference": -0.0225, "mean_absolute_difference_as_percent_of_the_mean_size": 22.0, "mean_absolute_difference_in_changes_between_members_as_percent_of_their_mean_size": null}}}]}